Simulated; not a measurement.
{"formula": "Ca6MnN5", "space_group": "P6_3/mcm", "property": "Bader charges", "method": {"name": "r²SCAN, with Bader's analysis of the density", "program": "our DFT code", "known_error": "In our tests on over 100 crystals, our DFT code's and VASP's mean charges of an element differed by 0.01 e in the median, and by about 0.3 e at most, in perchlorates, where our DFT code's match a calculation with all the electrons."}, "notes": ["Sites are numbered by element in the order of the structure's list, and are given only where an element's atoms differ by 0.05 e or more.", "A Bader charge is not an oxidation state: in a salt it's usually smaller, and in an alloy it also counts how the atoms share the space.", "Our own script averages the atoms' charges, and gives any maximum of the density on a bond between two like atoms of a non-metal or metalloid to those atoms.", "The remaining notes are on the crystal's structure and ground state.", "r²SCAN can choose the wrong magnetic order, or give one to a crystal that really has none."], "caution": "The crystal's structure or ground state is in some doubt; see the notes after the results.", "values": {"mean_charges_e": {"Ca": 1.42, "Mn": 0.78, "N": -1.86}, "charges_of_unlike_sites_e": {"N1": -2.05, "N2": -1.73}, "mean_basin_volumes_Å3": {"Ca": 13.7, "Mn": 19.1, "N": 20.5}}, "structure": {"cell": {"a": 6.193, "c": 12.259}, "sites": [["Ca", "12k", 0.396, 0, 0.1189], ["Mn", "2a", 0, 0, 0.25], ["N", "4d", "1/3", "2/3", 0], ["N", "6g", 0.7142, 0, 0.25]], "relaxed_in": "r²SCAN", "starting_structure": "a calculated one from the Materials Project"}, "ground_state": {"method": "r²SCAN", "program": "our DFT code", "energy_above_hull_meV_per_atom": 0, "magnetic_order": "antiferromagnetic"}, "notes_on_the_results": {"notes": ["The remaining notes are on the crystal's structure and ground state.", "Without a U, the gap in r²SCAN of a compound with moments on an open d shell can be several times too narrow."]}, "run_times": {"this_property": ["Our DFT code, r²SCAN single point with Bader charges (48 atoms, 54 k-points, spin-polarised): 39 s on 16 vCPUs (AMD EPYC)."]}}